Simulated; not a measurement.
{"material": "amorphous Zn₆₀Si₂₀W₂₀ oxide", "nominal_atomic_percent": {"O": 61.54, "Si": 7.69, "W": 7.69, "Zn": 23.08}, "how_its_cells_were_made": "The learned potential PET-MAD-S 1.6 cooled 6 melts of about 104 atoms (starting temperature 2300 to 2600 K) at 50 to 58 K/ps, with its pressure corrected to DFT's, to 45% of their starting temperature, and then to 300 K in a few ps. VASP, in r²SCAN+rVV10 without spin, then relaxed each glass's atoms and volume at 0 K. Springs kept the hot anions from pairing. So fast a quench leaves more disorder than a real glass has, and the composition may really crystallise or unmix.", "cell": "Number 6 of 6. One cell's values scatter about the glass's.", "atoms_in_the_cell": {"O": 64, "Si": 8, "W": 8, "Zn": 24}, "structure": {"method": "A learned potential's quench, last relaxed in r²SCAN+rVV10 by our DFT code.", "cubic_cell_side_angstrom": 10.955, "positions_angstrom": {"O": [[6.8, 6.39, 9.06], [1.79, 3.17, 1.54], [10.65, 5.1, 6.19], [2.93, 0.24, 0.26], [0.99, 5.91, 3.75], [8.03, 9.64, 8.87], [7.55, 7.63, 0.26], [3.24, 10.89, 8.62], [4.13, 6.84, 8.37], [3.9, 6.88, 5.08], [4.93, 2.26, 0.37], [8.62, 4.14, 7.83], [0.3, 0.41, 5.0], [7.26, 2.1, 6.66], [3.51, 1.42, 3.18], [8.3, 1.5, 9.63], [0.22, 9.39, 7.51], [9.8, 2.67, 4.92], [10.74, 8.83, 3.18], [10.86, 3.16, 8.22], [5.66, 4.43, 6.96], [0.47, 5.65, 8.98], [4.71, 10.24, 2.19], [1.68, 8.31, 4.72], [1.79, 3.47, 4.65], [5.81, 6.83, 3.25], [10.41, 4.13, 2.36], [7.48, 5.17, 1.39], [2.51, 6.14, 10.7], [2.4, 7.76, 1.93], [6.45, 7.19, 5.77], [4.76, 8.01, 0.87], [6.85, 10.45, 6.62], [8.88, 0.37, 3.83], [0.84, 10.72, 9.63], [3.15, 10.88, 5.13], [7.63, 1.96, 1.12], [2.21, 8.44, 9.2], [6.29, 10.79, 0.14], [4.34, 2.14, 6.15], [7.63, 8.87, 3.32], [1.64, 1.61, 7.03], [9.07, 5.14, 10.16], [5.07, 9.14, 4.53], [6.08, 1.02, 8.8], [2.0, 2.13, 9.58], [6.02, 0.75, 4.33], [6.18, 3.69, 4.32], [3.33, 8.79, 6.87], [9.14, 8.94, 5.6], [5.23, 5.53, 0.1], [1.92, 6.54, 6.7], [10.47, 2.46, 0.28], [9.16, 6.87, 7.74], [2.41, 4.03, 7.75], [8.7, 5.8, 3.84], [9.55, 10.17, 0.82], [6.78, 3.68, 10.0], [10.69, 8.26, 9.85], [9.28, 0.72, 7.34], [10.83, 6.82, 1.47], [3.65, 5.38, 2.33], [10.94, 1.61, 2.72], [4.87, 9.12, 9.29]], "Si": [[1.51, 2.77, 8.17], [3.68, 8.43, 8.44], [2.68, 7.66, 5.85], [10.15, 1.29, 4.12], [0.77, 9.2, 9.04], [2.3, 0.54, 9.76], [0.19, 2.87, 1.69], [5.33, 7.55, 4.64]], "W": [[7.56, 0.32, 8.01], [5.86, 3.02, 5.95], [7.25, 5.29, 10.49], [3.9, 6.39, 0.89], [6.47, 1.58, 10.78], [4.53, 10.91, 3.82], [0.95, 7.47, 2.88], [10.0, 5.33, 7.84]], "Zn": [[6.85, 5.17, 3.31], [2.52, 5.77, 8.56], [9.28, 0.96, 0.45], [9.02, 8.76, 10.7], [9.21, 8.77, 7.47], [9.3, 5.66, 1.91], [3.51, 0.51, 6.91], [2.11, 1.61, 4.75], [9.11, 9.82, 2.57], [4.45, 9.96, 0.23], [8.26, 7.48, 4.69], [0.54, 6.63, 10.62], [6.54, 8.15, 1.91], [6.49, 8.27, 9.71], [0.02, 9.38, 5.11], [3.25, 1.87, 1.32], [9.24, 2.63, 6.74], [5.77, 6.31, 7.38], [10.19, 4.52, 4.31], [2.29, 4.31, 3.07], [9.48, 3.1, 9.69], [7.5, 10.28, 4.78], [1.81, 4.77, 5.98], [0.21, 0.36, 7.05]]}}, "density": {"method": "The volume that VASP's r²SCAN+rVV10 gave after the learned potential's quench.", "known_error": "It was 4% from the measured density (root mean square) in 45 oxide glasses and dense films.", "g_per_cm3": 5.42}, "thermal_conductivity": {"method": "Calculated by the harmonic theory of Allen and Feldman, in r²SCAN+rVV10 without spin, by our plane-wave PAW DFT code. That relaxed the cell's atoms again at its volume, to 0.003 eV/Å, and found its force constants by perturbation theory, at 500 eV and Γ. They were interpolated to 4×4×4 wavevectors, with the long-ranged forces of the Born charges. A mode's diffusivity sums its couplings to the others by the heat flux, and we gave that sum's delta function a Gaussian's standard deviation of 1 meV, which is four spacings of the lower half of the modes. The modes have Bose–Einstein statistics, and the structure is frozen at every temperature. Anharmonicity, the long free paths of sound waves, any electrons' heat and a film's interfaces are left out.", "known_error": "It usually reads low, and it failed its check on films. For about 55 bulk oxide glasses at room temperature, it gave a median 0.8 of the measured value, and 0.65 to 1.1 for eight in ten. About a quarter of those were measured as diffusivities, which we multiplied by our own heat capacities. For 19 oxide and nitride films the median was 0.8 too, but that range was 0.5 to 1.6, and it predicted the changes between one laboratory's films no better than assuming none. In–Zn and In–Ga–Zn oxides read 0.45 to 0.75, and no oxide of Hf or Zr could be checked. Other temperatures are nearly unchecked, and the cold values can be much lower still, as Si₃N₄'s was at 100 K.", "at_300_k_w_per_m_k": 0.624, "along_x_y_and_z_at_300_k_w_per_m_k": [0.612, 0.614, 0.645], "by_temperature_w_per_m_k": {"100 K": 0.375, "150 K": 0.478, "200 K": 0.544, "250 K": 0.59, "300 K": 0.624, "400 K": 0.668, "500 K": 0.695, "600 K": 0.712}}, "dielectric_response": {"method": "Perturbation theory in r²SCAN+rVV10 by our DFT code, on a shifted 2×2×2 mesh, with the ions' part from the harmonic modes at Γ. One soft mode can dominate that part in a cell.", "known_error": "These weren't themselves checked against measurements. In 356 oxide cells both constants were a median 2% above those of a method in VASP, whose static constant erred by about 25% against measured oxides. That one was 1.6 to 1.8 times too high for five of nine films with much La or Zr, and only 0.4 to 0.6 of the four highest measured constants, those of Nb₂O₅, SrTa₂O₆, LaLuO₃ and a bismuth borate.", "electronic_dielectric_constant": 3.56, "static_dielectric_constant": 11.8, "mean_born_charges_e": {"O": -1.91, "Si": 3.36, "W": 5.24, "Zn": 2.24}}, "run_times": ["r²SCAN+rVV10 relaxation, perturbation theory with a field and Allen–Feldman sums in our DFT code (104 atoms): 606 s on 16 vCPUs (AMD EPYC)."]}